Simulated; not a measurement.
{"series": "Loss of OiPr from MCl(OiPr)3 as a radical, in the gas", "what_changes": "the central atom, M", "about": "These values are gathered from the members' own records, and the series may have further members that aren't given here. A pair of members is compared in the methods that have both. The methods disagree on it if two put it in opposite orders, each by more than any stated margin, and it's otherwise too close to tell if one is within that margin. Signs are counted likewise. A percentage is null where the mean size is within the margin. Agreement between methods doesn't show that they're right.", "quantities": [{"quantity": "the reaction's enthalpy at 298 K, in kJ/mol", "methods_and_checks": [{"for": ["TiCl(OiPr)3", "ZrCl(OiPr)3", "HfCl(OiPr)3"], "about": "Single points, in Gaussian bases, on PBE0-D3(BJ) structures, with shared vibrational and spin–orbit terms. CCSD(T) is in a triple-zeta basis, with MP2's correction to quadruple zeta. A member may never have been made. The check that follows covers only the members that are marked as within it. On 30 measured transition metals' bond enthalpies (nearly all to F, Cl or methyl, and none of them to Zr or Hf), ωB97M-V is off by a mean of 18 kJ/mol (4.8%), and passes the marks that were set beforehand."}, {"for": ["SiCl(OiPr)3", "GeCl(OiPr)3", "SnCl(OiPr)3"], "about": "Single points, in Gaussian bases, on PBE0-D3(BJ) structures, with shared vibrational and spin–orbit terms. CCSD(T) is in a triple-zeta basis, with MP2's correction to quadruple zeta. A member may never have been made. The check that follows covers only the members that are marked as within it. On 36 measured main-group bond enthalpies (nearly all to H, halogens or alkyls, and none of them to Ga or In), ωB97M-V is off by a mean of 10 kJ/mol (3.1%), and passes the marks that were set beforehand."}], "members": [{"member": "TiCl(OiPr)3", "note": "ωB97M-V's reaction energy is 32 kJ/mol below CCSD(T)'s 430 (both electronic), so the main value is unsure.", "ωB97M-V": 387.1, "PBE0-D3(BJ)": 387.9, "r²SCAN-D4": 410.1, "ωB97M(2)": 411.5, "CCSD(T)": 419.3}, {"member": "ZrCl(OiPr)3", "ωB97M-V": 484.0, "PBE0-D3(BJ)": 468.9, "r²SCAN-D4": 463.4, "ωB97M(2)": 488.1, "CCSD(T)": 493.4}, {"member": "HfCl(OiPr)3", "ωB97M-V": 505.3, "PBE0-D3(BJ)": 486.8, "r²SCAN-D4": 481.8, "ωB97M(2)": 508.9, "CCSD(T)": 520.0}, {"member": "SiCl(OiPr)3", "ωB97M-V": 525.4, "PBE0-D3(BJ)": 491.6, "r²SCAN-D4": 485.8, "ωB97M(2)": 525.2, "CCSD(T)": 529.1}, {"member": "GeCl(OiPr)3", "ωB97M-V": 377.1, "PBE0-D3(BJ)": 359.0, "r²SCAN-D4": 348.8, "ωB97M(2)": 391.1, "CCSD(T)": 398.3}, {"member": "SnCl(OiPr)3", "ωB97M-V": 320.2, "PBE0-D3(BJ)": 298.4, "r²SCAN-D4": 289.9, "ωB97M(2)": 328.9, "CCSD(T)": 332.8}], "agreement": {"margin": 4.0, "all methods": {"on_each_member's_sign": {"agree": 6, "disagree": 0}, "on_each_pair's_order": {"agree": 14, "disagree": 0, "too_close_to_tell": 1}}, "PBE0-D3(BJ) against ωB97M-V": {"on_each_member's_sign": {"agree": 6, "disagree": 0}, "on_each_pair's_order": {"agree": 15, "disagree": 0}, "mean_difference": -17.8, "mean_absolute_difference_as_percent_of_the_mean_size": 4.2, "mean_absolute_difference_in_changes_between_members_as_percent_of_their_mean_size": 12.8}, "r²SCAN-D4 against ωB97M-V": {"on_each_member's_sign": {"agree": 6, "disagree": 0}, "on_each_pair's_order": {"agree": 14, "disagree": 0, "too_close_to_tell": 1}, "mean_difference": -19.9, "mean_absolute_difference_as_percent_of_the_mean_size": 6.4, "mean_absolute_difference_in_changes_between_members_as_percent_of_their_mean_size": 23.0}, "ωB97M(2) against ωB97M-V": {"on_each_member's_sign": {"agree": 6, "disagree": 0}, "on_each_pair's_order": {"agree": 15, "disagree": 0}, "mean_difference": 9.1, "mean_absolute_difference_as_percent_of_the_mean_size": 2.1, "mean_absolute_difference_in_changes_between_members_as_percent_of_their_mean_size": 10.5}, "CCSD(T) against ωB97M-V": {"on_each_member's_sign": {"agree": 6, "disagree": 0}, "on_each_pair's_order": {"agree": 15, "disagree": 0}, "mean_difference": 15.6, "mean_absolute_difference_as_percent_of_the_mean_size": 3.6, "mean_absolute_difference_in_changes_between_members_as_percent_of_their_mean_size": 11.9}}}, {"quantity": "the length of the bond that breaks, in Å", "methods_and_checks": ["Relaxed in PBE0-D3(BJ), in the DFT code. On 33 measured gas-phase bond lengths, PBE0-D3(BJ) is off by a mean of 0.009 Å (0.5%), and passes the marks that were set beforehand."], "members": [{"member": "TiCl(OiPr)3", "PBE0-D3(BJ)": 1.771}, {"member": "ZrCl(OiPr)3", "PBE0-D3(BJ)": 1.907}, {"member": "HfCl(OiPr)3", "PBE0-D3(BJ)": 1.899}, {"member": "SiCl(OiPr)3", "PBE0-D3(BJ)": 1.613}, {"member": "GeCl(OiPr)3", "PBE0-D3(BJ)": 1.739}, {"member": "SnCl(OiPr)3", "PBE0-D3(BJ)": 1.944}]}]}